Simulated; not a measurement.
{"material": "Pm-3m ScAl₃(110) on P6₃/mmc RhTe(10-10)", "family": "joints between two conductors", "design": {"substrate": "RhTe", "film": "ScAl3", "fit": 1}, "method": "One abrupt interface between two stoichiometric slabs in vacuum, at 0 K, with the film strained to the substrate. Indices are on the axes of each space group's standard setting. Each crystal was relaxed beforehand in r²SCAN+rVV10 in VASP. The learned potential PET-MAD ranked its faces and endings, and with D3 chose the arrangement, and but for magnetic metals and some other magnets set the film's thinning and inner displacements and each slab's far face, which DFT holds as they are. r²SCAN+rVV10 in our DFT code (PAW, 480 eV, dipole correction) relaxed up to 6 Å on each side of the interface, and the same atoms of each slab alone, for up to three pairs of endings. The values are those of the pair with the highest work of separation less the cost of its two cuts, which is the potential's less what the bare slabs gain in DFT.", "check_against_measurements": {"summary": "The works were compared with published values for 30 pairs. The 6 pairs of solid elements, whose values rest on estimated surface energies, were 0.27 J/m² off (root mean square), but the 24 of a metal on a carbide, nitride or boride, mostly measured as liquid drops and then raised by 28% (the median by which the solid metals' calculated surface energies exceed their liquids' measured surface tensions), were 1.3 J/m² too high on average, and their differences hardly beat predicting none (1.15 against 1.26 J/m²). The work functions of 41 faces, nearly all of elements, were 0.31 eV off, and 0.11 eV too low on average. Works between other compounds, and the distance, are unchecked. About a fifth of the library was added after this comparison: most of its magnets, ordered alloys and semimetals, every crystal of over 24 atoms, and those with Pr, Nd or a noble gas.", "properties": {"work of separation": {"bar": "missed, with an error in a change of 1.18 J/m², against a bar of 0.45 and 1.44 for predicting no change", "least_change_taken_as_resolved": "1.45 J/m²"}, "contact potential": {"bar": "missed, with an error in a change of 0.41 eV, against a bar of 0.30 and 0.82 for predicting no change", "least_change_taken_as_resolved": "0.45 eV"}}}, "warnings": ["Nothing tests whether the two crystals would react, or whether this interface could be grown. Other faces, endings or oxygen contents can give very different values."], "substrate": {"formula": "RhTe", "space_group": "P6_3/mmc", "lattice_lengths_A": [4.006, 4.006, 5.693], "face": "(10-10)", "cells_in_the_ending": 1, "outer_planes_before_relaxing": "Te, Rh₂ at 1.2 Å, Te at 2.3 Å", "bare_work_function_eV": 4.8}, "film": {"formula": "ScAl3", "space_group": "Pm-3m", "lattice_lengths_A": [4.079, 4.079, 4.079], "face": "(110)", "cells_in_the_ending": 1, "outer_planes_before_relaxing": "ScAl, Al₂ at 1.4 Å, ScAl at 2.9 Å", "note": "The lattice lengths are the unstrained crystal's, and the bare levels the strained film's.", "bare_work_function_eV": 3.52}, "fit": "1 cell of ScAl₃(110) on 1 of RhTe(10-10), with [001] along [1-210], in 22.8 Å² and 32 atoms; the film is strained by −1.3% and −1.8% in the plane and +1.1% along its normal", "values": {"work_of_separation_J_per_m2": 2.11, "shortest_distance_across_A": 2.66, "contact_potential_eV": -1.28}, "standard_errors": {}, "definitions": {"work_of_separation_J_per_m2": "The energy to part the interface into two relaxed slabs, with the film still strained.", "shortest_distance_across_A": "The shortest distance between an atom of the substrate and one of the film.", "contact_potential_eV": "The film's work function less the substrate's, on the bare faces that join."}, "search": ["the learned potential PET-MAD, with D3's dispersion, relaxed 32 placings of 2 pairs of endings, and has a work of separation of 2.48 J/m² for this one", "RhTe ends, before relaxing and in one cell of its face, in Te, Rh₂ at 1.2 Å, Te at 2.3 Å", "ScAl₃ ends, before relaxing and in one cell of its face, in ScAl, Al₂ at 1.4 Å, ScAl at 2.9 Å"], "other_endings": ["in the same DFT with ScAl₃ ending in Al₂, ScAl at 1.4 Å, Al₂ at 2.9 Å, which ranks 0.11 J/m² behind: contact potential −0.70 eV and work of separation 2.01 J/m² (its joined cell's furthest atom, of Al, moved 0.38 Å)"], "bonding": "shortest distance across 2.66 Å (Al–Rh, the film's atom first); contacts within 1.17 times their covalent radii and 0.7 Å of both atoms' shortest: Al–Rh 8.8 per nm² at 2.66–2.68 Å, Sc–Te 8.8 per nm² at 2.73 Å, Sc–Rh 8.8 per nm² at 3.10 Å", "structure": {"cell_A": [[4.006, 0.0, 0.0], [0.0, 5.693, 0.0], [0.0, 0.0, 38.4]], "symbols": "Te Rh Rh Te Te Rh Rh Te Te Rh Rh Te Te Rh Rh Te Al Al Sc Al Al Al Sc Al Al Al Sc Al Al Al Sc Al", "substrate_atoms": 16, "positions_from_the_learned_potential_A": [[4.0, 1.42, 7.05], [2.0, 0.05, 8.29], [2.0, 2.79, 8.29], [4.0, 4.27, 9.25], [2.0, 1.42, 10.52], [4.01, 5.69, 11.6], [0.0, 2.85, 11.6], [2.0, 4.27, 12.78], [0.0, 1.42, 13.93], [2.0, 5.69, 15.08], [2.0, 2.84, 15.08], [4.0, 4.27, 16.24], [2.0, 1.42, 17.42], [4.01, 0.04, 18.66], [4.0, 2.79, 18.66], [2.0, 4.26, 19.48], [1.99, 2.92, 31.35], [2.0, 5.65, 31.34], [4.0, 1.44, 29.88], [4.0, 4.29, 30.1], [2.0, 0.0, 28.49], [2.0, 2.88, 28.49], [4.0, 4.29, 27.02], [4.0, 1.44, 27.01], [2.0, 2.86, 25.56], [2.0, 0.03, 25.56], [4.0, 1.44, 24.05], [4.0, 4.29, 24.17], [2.0, 0.04, 22.69], [2.0, 2.85, 22.69], [4.0, 4.29, 21.39], [4.0, 1.43, 20.88]], "relaxed_positions_A": [[4.0, 1.42, 7.05], [2.0, 0.05, 8.29], [2.0, 2.79, 8.29], [4.0, 4.27, 9.25], [2.0, 1.42, 10.52], [4.01, 5.69, 11.6], [0.0, 2.85, 11.6], [2.0, 4.27, 12.78], [0.0, 1.42, 13.93], [2.0, 5.7, 15.08], [2.0, 2.84, 15.09], [4.01, 4.27, 16.22], [2.0, 1.42, 17.43], [4.0, 0.04, 18.63], [4.0, 2.8, 18.64], [2.0, 4.27, 19.5], [2.0, 2.92, 31.4], [2.0, 5.65, 31.39], [4.0, 1.44, 29.93], [4.0, 4.29, 30.15], [2.0, -0.0, 28.54], [2.0, 2.88, 28.54], [4.0, 4.29, 27.07], [4.0, 1.44, 27.06], [2.0, 2.86, 25.6], [2.0, 0.02, 25.6], [4.0, 1.44, 24.12], [4.0, 4.29, 24.18], [2.0, 0.04, 22.72], [2.0, 2.84, 22.72], [4.0, 4.28, 21.36], [4.0, 1.43, 20.92]], "largest_force_eV_per_A": 0.011}, "run_times": ["structure search with the learned potential PET-MAD and D3 (32 atoms): 91 s on 16 vCPUs (AMD EPYC).", "r²SCAN+rVV10 relaxation of a slab in our DFT code, 5 runs (16 to 32 atoms): 25 to 39 s each on 16 vCPUs (AMD EPYC).", "r²SCAN+rVV10 single point of a slab in our DFT code, 5 runs (16 to 32 atoms): 5 to 42 s each on 16 vCPUs (AMD EPYC)."]}